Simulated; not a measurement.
{"title": "The resistivity that dilute F adds to Ni2Al3", "method": "Plane-wave PAW DFT in our DFT code, at 570 eV with a Fermi–Dirac smearing of 0.1 eV. In a small cell of 90 sites, r²SCAN relaxed each defect from one or more shaken starts with no symmetry, and the lowest end was searched for lower electronic and magnetic states in each functional but LAK, which is run without spin, and only where r²SCAN finds no moment. A moment that gains under 0.01 eV is dropped. That form, and up to two within 0.2 eV of it, were then relaxed with their symmetry held in a large cell of 180 sites at the crystal's own lattice, which chose between them. The resistivity is that of a lone defect in the infinite metal, to all orders in the large cell's self-consistent potential (on 3×3×3 k-points), and is averaged over its equivalent sites and orientations. One at.% is one defect for each 100 of the crystal's atoms. Between the sites, a separate search in that small cell began from the host's own relaxed interstitials, with the guest in the place of a neighbouring host atom. Up to five of its lowest new ends were further starts, and were ranked in the large cell too. One is taken if it's lower by about 0.02 eV or more. At the Al site 1a and the Al site 2d, a separate search in that small cell began with the guest in holes beside the empty site, or in the place of an unlike neighbour that had moved onto it. A few of its lowest new ends were further starts, and were ranked in the large cell too. One is taken if it's lower by about 0.02 eV or more. At the Al site 1a and the Al site 2d, a lower form of another sort, with the guest well off that site or a host atom off its own, is given separately, as a pair. Its gain is from the final runs, while the energies of the next lowest ends are the relaxations', so the two can differ. PBEsol, RPBE and LAK take the same structure, scaled to their own volume of the crystal. It's the cold, dilute limit, with no phonons, clusters or Kondo effect, and with no spin–orbit coupling unless that is named.", "our tests": "In our r²SCAN tests on about ten symmetric defects in six good metals, a denser mesh or a smearing of 0.04 eV changed the resistivity by at most 2%, and a cell of half the size by at most 4% (or 5% for one very weak scatterer). On 28 impurities' places, about twice as many fresh starts of the same kinds found nothing lower by more than about 0.01 eV, but other kinds of start often did. The functionals' spread is no bound on the error. Every guest between the sites also had a separate search, which began with it in a host atom's place. That found a lower form for about one in twelve, all in compounds, and their records give that form or tell of it. About half of all the guests between the sites also had a wider search in VASP, which led to a form lower than ours for about 4% of them, so some of the rest probably have one too. Where H, B, C, N, O, F, P, S, Cl or Ar stands for a host atom, it was also searched from farther off that site. That found a lower form or pair at about one site in five, as their records say. Other guests had that search only in a few roomy hosts. About 600 of the searched sites also had a wider search in VASP, which led to a still lower form or pair at about 4% of them, so some of the rest probably have one too.", "lab check": "This method passed its lab check on elemental metals. The main method differed from the measured residual resistivities of 67 solutes and vacancies, in 12 elemental metals, by 30% on average, where our limit for passing is 35%. The 6 vacancies were off by a factor of 1.6 on average (5 too high), and the 12 solutes in cobalt by a factor of 1.6 on average (11 too low). The worst was a magnetic solute, too low by a factor of 4.9 in r²SCAN, but within a quarter in three other functionals. The main method differed from 6 less certain values, among them Ru's only two, by a factor of 2.3 on average. We found no measurement for Rh, Ir or a compound.", "host": {"formula": "Ni2Al3", "structure": "D513", "space group": "P-3m1 (164)", "a, b and c in r²SCAN, Å": [4.006, 4.006, 4.866]}, "defects": [{"defect": "F as an extra atom that has pushed Ni off its site", "the added resistivity in the dilute limit, in µΩ·cm per at.%, as a mean over directions": {"r²SCAN": 29.2, "PBEsol": 28.2, "RPBE": 28.3, "LAK": 28.6}, "the methods' range, as % of their mean": 3, "that resistivity along each axis, in r²SCAN": {"a": 25.4, "c": 36.7}, "that resistivity from the small cell, in r²SCAN": {"relaxed": 29.3}, "the relaxed defect, in r²SCAN": {"nearest atoms' distances from it, Å (and those of their sites in the perfect crystal)": ["1 Al at 1.78 (1.62)", "1 Al at 1.86 (1.66)"], "largest move of a host atom, Å": 3.0, "its distance from the nearest site, which is Ni's, Å": 1.16, "host atoms that moved over 1 Å": ["Ni by 3.00 Å, to 2.35 Å from the nearest site, which is Al's"], "swelling of the crystal at a fixed number of sites, Å³, from the stress": 6.8, "Bader charge, e": -1.03, "host atoms' median Bader charges, e": {"Ni": -2.76}}, "search": {"starts": 8, "of which ended in this form": 1, "next lowest ends, in r²SCAN": [{"eV higher, in the large cell": 1.03, "nearest atoms": {"Al": 2}, "shortest distance, Å": 1.9}, {"eV higher, in the large cell": 1.1, "nearest atoms": {"Al": 2, "Ni": 1}, "shortest distance, Å": 1.82}]}, "doubts": ["Some of these results are doubtful; see the notes after them."], "notes_on_the_results": {"doubts": ["A host atom has moved 3.00 Å from its site, so the method is less reliable for it."]}}, {"defect": "F off the middle of the Al site 1a", "the added resistivity in the dilute limit, in µΩ·cm per at.%, as a mean over directions": {"r²SCAN": 25.4, "PBEsol": 23.9, "RPBE": 24.4, "LAK": 25.8}, "the methods' range, as % of their mean": 8, "that resistivity along each axis, in r²SCAN": {"a": 22.3, "c": 31.5}, "that resistivity from the small cell, in r²SCAN": {"relaxed": 25.3, "with the host's atoms left on their sites": 25.4}, "the relaxed defect, in r²SCAN": {"nearest atoms' distances from it, Å (and those of their sites in the perfect crystal)": ["1 Al at 1.84 (1.77)", "2 Ni at 2.12 (2.08)"], "largest move of a host atom, Å": 0.09, "distance from the site's middle, Å": 1.23, "swelling of the crystal at a fixed number of sites, Å³, from the stress": 1.3, "Bader charge, e": -0.88, "host atoms' median Bader charges, e": {"Ni": -2.75}}, "search": {"starts": 6, "of which ended in this form": 6}, "doubts": ["Some of these results are doubtful; see the notes after them."], "notes_on_the_results": {"doubts": ["In r²SCAN it's only metastable, since the same atoms are 0.81 eV lower as a pair: F at a vacancy of Ni, near Ni on the Al site 1a."]}}, {"defect": "F bound to a vacancy on the Al site 2d", "the added resistivity in the dilute limit, in µΩ·cm per at.%, as a mean over directions": {"r²SCAN": 28.1, "PBEsol": 25.9, "RPBE": 26.5, "LAK": 29.8}, "the methods' range, as % of their mean": 14, "that resistivity along each axis, in r²SCAN": {"a": 22.1, "c": 40.1}, "that resistivity from the small cell, in r²SCAN": {"relaxed": 28.2, "with the host's atoms left on their sites": 29.1}, "the relaxed defect, in r²SCAN": {"nearest atoms' distances from it, Å (and those of their sites in the perfect crystal)": ["1 Al at 1.78 (1.65)", "1 Ni at 2.00 (1.86)"], "largest move of a host atom, Å": 0.15, "distance from the site's middle, Å": 1.11, "swelling of the crystal at a fixed number of sites, Å³, from the stress": 2.7, "Bader charge, e": -0.89, "host atoms' median Bader charges, e": {"Ni": -2.75}}, "search": {"starts": 7, "of which ended in this form": 6, "next lowest ends, in r²SCAN": [{"eV higher, in the small cell": 1.28, "nearest atoms": {"Al": 2, "Ni": 2}, "shortest distance, Å": 1.81}]}, "doubts": ["Some of these results are doubtful; see the notes after them."], "notes_on_the_results": {"doubts": ["In r²SCAN it's only metastable, since the same atoms are 0.43 eV lower as a pair: F at a vacancy of Ni, near Ni on the Al site 2d."]}}, {"defect": "F bound to a vacancy on the Ni site", "the added resistivity in the dilute limit, in µΩ·cm per at.%, as a mean over directions": {"r²SCAN": 23.9, "PBEsol": 23.8, "RPBE": 23.8, "LAK": 23.7}, "the methods' range, as % of their mean": 1, "that resistivity along each axis, in r²SCAN": {"a": 19.5, "c": 32.6}, "that resistivity from the small cell, in r²SCAN": {"relaxed": 23.8, "with the host's atoms left on their sites": 24.1}, "the relaxed defect, in r²SCAN": {"nearest atoms' distances from it, Å (and those of their sites in the perfect crystal)": ["1 Al at 1.77 (1.56)", "1 Al at 1.92 (1.81)"], "largest move of a host atom, Å": 0.23, "distance from the site's middle, Å": 1.09, "swelling of the crystal at a fixed number of sites, Å³, from the stress": 5.2, "Bader charge, e": -1.04, "host atoms' median Bader charges, e": {"Ni": -2.75}}, "search": {"starts": 7, "of which ended in this form": 6, "next lowest ends, in r²SCAN": [{"eV higher, in the small cell": 2.18, "nearest atoms": {"Al": 2, "Ni": 1}, "shortest distance, Å": 1.8}]}}], "lower pairs": [{"defect": "F at a vacancy of Ni, near Ni on the Al site 1a", "the added resistivity in the dilute limit, in µΩ·cm per at.%, as a mean over directions": {"r²SCAN": 39.0, "PBEsol": 35.9, "RPBE": 36.4, "LAK": 40.9}, "the methods' range, as % of their mean": 13, "its energy less that of F off the middle of the Al site 1a, which has the same atoms, eV": {"r²SCAN": -0.81, "PBEsol": -0.82, "RPBE": -0.74}, "that resistivity along each axis, in r²SCAN": {"a": 32.9, "c": 51.2}, "that resistivity from the small cell, in r²SCAN": {"relaxed": 38.7}, "the relaxed defect, in r²SCAN": {"nearest atoms' distances from it, Å (and those of their sites in the perfect crystal)": ["1 Al at 1.77 (1.57)", "1 Al at 1.89 (1.75)"], "largest move of a host atom, Å": 2.3, "distance from the site's middle, Å": 3.34, "its distance from the nearest site, which is Ni's, Å": 1.13, "host atoms that moved over 1 Å": ["Ni by 2.30 Å, to 0.13 Å from the nearest site, which is Al's"], "swelling of the crystal at a fixed number of sites, Å³, from the stress": 1.4, "Bader charge, e": -1.04, "host atoms' median Bader charges, e": {"Ni": -2.74}}, "search": {"starts": 7, "of which ended in this form": 1, "next lowest ends, in r²SCAN": [{"eV higher, in the large cell": 0.83, "nearest atoms": {"Al": 1, "Ni": 2}, "shortest distance, Å": 1.84}]}, "doubts": ["Some of these results are doubtful; see the notes after them."], "notes_on_the_results": {"doubts": ["In r²SCAN the pair is hardly bound, if at all, as its energy is +0.01 eV against two separate defects, F bound to a vacancy on the Ni site and Ni on the Al site 1a."]}}, {"defect": "F at a vacancy of Ni, near Ni on the Al site 2d", "the added resistivity in the dilute limit, in µΩ·cm per at.%, as a mean over directions": {"r²SCAN": 37.7, "PBEsol": 35.0, "RPBE": 35.3, "LAK": 39.7}, "the methods' range, as % of their mean": 13, "its energy less that of F bound to a vacancy on the Al site 2d, which has the same atoms, eV": {"r²SCAN": -0.43, "PBEsol": -0.52, "RPBE": -0.44}, "that resistivity along each axis, in r²SCAN": {"a": 29.1, "c": 54.9}, "that resistivity from the small cell, in r²SCAN": {"relaxed": 37.8}, "the relaxed defect, in r²SCAN": {"nearest atoms' distances from it, Å (and those of their sites in the perfect crystal)": ["1 Al at 1.77 (1.56)", "1 Al at 1.92 (1.82)"], "largest move of a host atom, Å": 2.35, "distance from the site's middle, Å": 3.42, "its distance from the nearest site, which is Ni's, Å": 1.08, "host atoms that moved over 1 Å": ["Ni by 2.35 Å, to 0.08 Å from the nearest site, which is Al's"], "swelling of the crystal at a fixed number of sites, Å³, from the stress": 1.3, "Bader charge, e": -1.04, "host atoms' median Bader charges, e": {"Ni": -2.75}}, "search": {"starts": 9, "of which ended in this form": 1, "next lowest ends, in r²SCAN": [{"eV higher, in the large cell": 0.03, "nearest atoms": {"Al": 2}, "shortest distance, Å": 1.77}, {"eV higher, in the large cell": 0.45, "nearest atoms": {"Al": 1, "Ni": 1}, "shortest distance, Å": 1.78}]}, "doubts": ["Some of these results are doubtful; see the notes after them."], "notes_on_the_results": {"doubts": ["Another form lies within 0.04 eV, and may be the real one."]}}], "where it sits": {"about": "Each place's energy over the lowest one's, in eV, with any host atom that it replaces returned to the crystal. Vibrations are left out, and this doesn't say how much dissolves. Those of the lower pairs that have a displaced host atom are left out of all this, and can be the lowest near a bound. The energies depend on the host's chemical potentials, and are given at the two outer bounds, where one of its own point defects costs nothing. A compound that forms a second phase first can stop an eV or more short of either. A functional is left out if those defects lack it, or if in it they would form by themselves. A place that is lowest at both bounds is lowest at any composition, and otherwise these don't settle it.", "at the bound that is rich in Ni": {"as an extra atom that has pushed Ni off its site": {"r²SCAN": 0.0, "PBEsol": 0.0, "RPBE": 0.0}, "off the middle of the Al site 1a": {"r²SCAN": 2.89, "PBEsol": 2.89, "RPBE": 2.57}, "bound to a vacancy on the Al site 2d": {"r²SCAN": 2.15, "PBEsol": 2.18, "RPBE": 1.89}, "bound to a vacancy on the Ni site": {"r²SCAN": 0.27, "PBEsol": 0.26, "RPBE": 0.25}}, "at the bound that is rich in Al": {"as an extra atom that has pushed Ni off its site": {"r²SCAN": 0.71, "PBEsol": 0.65, "RPBE": 0.64}, "off the middle of the Al site 1a": {"r²SCAN": 4.26, "PBEsol": 4.16, "RPBE": 3.81}, "bound to a vacancy on the Al site 2d": {"r²SCAN": 3.52, "PBEsol": 3.45, "RPBE": 3.13}, "bound to a vacancy on the Ni site": {"r²SCAN": 0.0, "PBEsol": 0.0, "RPBE": 0.0}}, "halfway between those": {"as an extra atom that has pushed Ni off its site": {"r²SCAN": 0.22, "PBEsol": 0.19, "RPBE": 0.2}, "off the middle of the Al site 1a": {"r²SCAN": 3.44, "PBEsol": 3.39, "RPBE": 3.06}, "bound to a vacancy on the Al site 2d": {"r²SCAN": 2.7, "PBEsol": 2.69, "RPBE": 2.38}, "bound to a vacancy on the Ni site": {"r²SCAN": 0.0, "PBEsol": 0.0, "RPBE": 0.0}}}, "series": ["The resistivity of F between the sites in conductors for wiring", "The resistivity of foreign atoms between the sites of Ni2Al3", "The resistivity of F in place of an atom in conductors for wiring", "The resistivity of foreign atoms on the Al site 1a of Ni2Al3", "The resistivity of foreign atoms on the Al site 2d of Ni2Al3", "The resistivity of foreign atoms on the Ni site of Ni2Al3", "The resistivity of F paired with a vacancy or a displaced atom in conductors for wiring"], "structures, in r²SCAN": {"crystal": {"primitive vectors, Å": [[4.0062, 0.0, 0.0], [-2.0031, 3.4695, 0.0], [0.0, 0.0, 4.866]], "atoms, Å": ["Al 0 0 0", "Al 0 2.313 3.1547", "Al 2.0031 1.1565 1.7113", "Ni 0 2.313 0.7111", "Ni 2.0031 1.1565 4.1549"], "supercell, in primitive vectors": [[0, 0, 3], [2, 4, 1], [-2, 2, -1]]}, "F as an extra atom that has pushed Ni off its site": {"place in the crystal, Å": [-6.009, -0.501, 11.403], "nearest atoms, from there": ["F 0 0 0", "Al 0 -0.688 1.646", "Al 0 1.857 0.046", "Al -2 0.515 -1.844", "Al 2 0.515 -1.844", "Al -2.125 -1.907 0.026", "Al 2.125 -1.907 0.026", "Ni 0 1.739 -2.438", "Ni 0 1.688 2.526", "Ni 0 -3.048 0.849", "Al 0 -2.882 -1.707", "Al 0 -0.647 -3.312", "Ni -1.984 2.79 -0.975", "Ni 1.984 2.79 -0.975", "Ni -2.036 -1.81 -2.395", "Ni 2.036 -1.81 -2.395", "Ni -1.961 -1.841 2.445", "Ni 1.961 -1.841 2.445", "Al -2.019 2.812 1.498", "Al 2.019 2.812 1.498", "Al -2.001 0.506 3.2", "Al 2.001 0.506 3.2", "Ni 0 -0.643 3.976", "Ni -3.956 -0.654 -0.963", "Ni 3.956 -0.654 -0.963"]}, "F off the middle of the Al site 1a": {"place in the crystal, Å": [0.0, 0.0, 0.0], "nearest atoms, from there": ["F 0.594 0.343 1.022", "Ni 0.011 -2.303 -0.716", "Ni -1.989 1.161 -0.716", "Ni -1.999 -1.154 0.718", "Ni -0.05 2.34 0.704", "Ni 2.001 -1.214 0.704", "Ni 2.053 1.185 -0.783", "Al -1.946 -1.124 -1.69", "Al -0.006 2.292 -1.726", "Al 1.982 -1.151 -1.726", "Al -0.023 -2.349 1.708", "Al -2.045 1.154 1.708", "Al 2.058 1.188 1.756", "Al -1.995 -1.152 3.149", "Al 0 -2.311 -3.159", "Al -2.001 1.156 -3.159", "Al 1.995 1.152 -3.175", "Al -0.022 2.361 3.182", "Al 2.034 -1.2 3.182", "Al -1.996 -3.456 -0.013", "Al -3.99 -0.001 -0.013", "Al 4.004 -0.009 0.005", "Al 1.994 3.471 0.005", "Al -2.014 3.47 -0.012", "Al 1.998 -3.479 -0.012", "Ni 3.988 2.302 0.72"]}, "F bound to a vacancy on the Al site 2d": {"place in the crystal, Å": [0.0, 2.313, 3.155], "nearest atoms, from there": ["F 0.697 -0.403 -0.768", "Ni 0.006 -0.004 2.413", "Ni -0.058 0.033 -2.564", "Ni 0.003 2.373 1.012", "Ni -2.054 -1.19 1.012", "Ni 2.07 -1.195 1.072", "Al -0.026 2.332 -1.423", "Al -2.033 -1.144 -1.423", "Al -1.957 1.13 1.6", "Al 1.979 1.157 1.691", "Al 2.13 -1.23 -1.437", "Al -0.013 -2.293 1.691", "Al -2.025 1.169 -3.156", "Al 2.014 1.164 -3.237", "Al -0.001 -2.327 -3.237", "Al 1.993 3.46 0", "Al -1.999 -3.456 0", "Al -2.003 3.476 0.001", "Al -4.012 -0.003 0.001", "Al 4.043 0.002 0.014", "Al 2.02 -3.502 0.014", "Al -0.006 2.302 3.415", "Al -1.997 -1.146 3.415", "Al 1.996 -1.152 3.443", "Ni -0.003 2.318 -3.86", "Ni -2.009 -1.156 -3.86", "Ni 2.01 -1.16 -3.864"]}, "F bound to a vacancy on the Ni site": {"place in the crystal, Å": [0.0, 2.313, 0.711], "nearest atoms, from there": ["F 0.437 -0.252 0.964", "Al 0.003 -0.002 -2.344", "Al -1.982 1.144 -0.797", "Al 2.008 1.159 -0.875", "Al 0 -2.319 -0.875", "Al 2.103 -1.214 1.003", "Al -0.031 0.018 2.65", "Ni 0.003 2.336 -1.411", "Ni -2.022 -1.17 -1.411", "Al -0.004 2.542 1.009", "Al -2.204 -1.267 1.009", "Ni 2.056 -1.187 -1.462", "Ni 3.961 0.001 -0.008", "Ni 1.98 -3.43 -0.008", "Ni 1.992 3.445 -0.007", "Ni -1.987 -3.448 -0.007", "Ni -1.997 3.45 -0.003", "Ni -3.987 0.005 -0.003", "Ni -0.004 2.302 3.413", "Ni -1.996 -1.147 3.413", "Ni 2.023 -1.168 3.478", "Al 0 2.299 -3.852", "Al -1.99 -1.15 -3.852", "Al 1.993 -1.151 -3.865"]}, "F at a vacancy of Ni, near Ni on the Al site 1a": {"place of the site that lost its atom, Å": [0.0, 0.0, 0.0], "nearest atoms, from there": ["Ni 0.088 0.051 -0.087", "Ni -1.966 -1.135 0.71", "Ni -0.004 -2.332 -0.707", "Ni -2.021 1.162 -0.707", "Ni -0.034 2.337 0.713", "Ni 2.007 -1.198 0.713", "Al 1.9 1.097 1.563", "Al -1.928 -1.113 -1.683", "Al 0.004 -2.246 1.696", "Al -1.943 1.126 1.696", "Al -0.148 2.299 -1.676", "Al 1.917 -1.278 -1.676", "F 2.493 1.439 -1.693", "Al 0.014 2.323 3.147", "Al 2.019 -1.15 3.147", "Al -2.006 -1.158 3.159", "Al -0.034 -2.341 -3.168", "Al -2.044 1.141 -3.168", "Al -2.001 -3.462 0.011", "Al -3.999 -0.002 0.011", "Al 4.005 -0.005 0.175", "Al 1.998 3.471 0.175", "Al -2.032 3.484 0.035", "Al 2.001 -3.502 0.035", "Al 1.973 1.139 -3.362", "Ni 0.018 4.589 -0.713", "Ni 3.984 -2.279 -0.713", "Ni 4.05 2.338 0.747", "Al 4.132 2.385 -1.721", "Ni 4.036 2.33 -4.201"]}, "F at a vacancy of Ni, near Ni on the Al site 2d": {"place of the site that lost its atom, Å": [0.0, 2.313, 3.155], "nearest atoms, from there": ["Ni 0.007 -0.004 0.076", "Ni 0 0 -2.484", "Al 0.002 2.17 -1.375", "Al -1.878 -1.087 -1.375", "Al 1.883 -1.087 -1.39", "Ni 0.001 2.399 1.022", "Ni -2.077 -1.201 1.022", "Ni 2.108 -1.217 0.973", "Al 1.924 1.107 1.399", "Al 0.003 -2.22 1.399", "Al -1.903 1.099 1.477", "F 0.43 -0.248 3.382", "Al -2.006 1.158 -3.161", "Al 2.007 1.158 -3.168", "Al 0 -2.317 -3.168", "Al -1.998 3.499 -0.016", "Al -4.029 -0.02 -0.016", "Al 1.998 3.515 -0.021", "Al -2.045 -3.488 -0.021", "Al 4.049 -0.025 -0.025", "Al 2.046 -3.494 -0.025", "Al 2.092 -1.208 3.42", "Al -0.003 2.54 3.431", "Al -2.202 -1.267 3.431", "Ni 0 2.322 -3.847", "Ni -2.011 -1.161 -3.847", "Ni 2.011 -1.161 -3.847", "Al -0.028 0.016 5.071", "Ni 2.021 -1.167 5.901"]}}, "run_times": ["r²SCAN relaxation of the perfect crystal in our DFT code (5 atoms): 13 s on 8 vCPUs (AMD EPYC).", "r²SCAN relaxations from several starts, without symmetry, in our DFT code, 8 runs (90 to 91 atoms): 407 to 3,354 s each on 16 vCPUs (AMD EPYC, AMD EPYC 9755, Intel Xeon 6975P-C).", "r²SCAN relaxation in our DFT code, 9 runs (180 to 181 atoms): 227 to 844 s each on 16 vCPUs (AMD EPYC, AMD EPYC 9755, Intel Xeon, Intel Xeon 6975P-C).", "r²SCAN search for lower electronic states in our DFT code, 6 runs (90 to 91 atoms): 367 to 940 s each on 16 vCPUs (AMD EPYC, Intel Xeon, Intel Xeon 6975P-C).", "PBEsol stresses of the perfect crystal, for its volume, in our DFT code (5 atoms): 15 s on 8 vCPUs (AMD EPYC).", "PBEsol search for lower electronic states in our DFT code, 6 runs (90 to 91 atoms): 204 to 366 s each on 16 vCPUs (AMD EPYC, AMD EPYC 9755, Intel Xeon, Intel Xeon 6975P-C).", "RPBE stresses of the perfect crystal, for its volume, in our DFT code (5 atoms): 14 s on 8 vCPUs (AMD EPYC).", "RPBE search for lower electronic states in our DFT code, 6 runs (90 to 91 atoms): 169 to 735 s each on 16 vCPUs (AMD EPYC, Intel Xeon).", "r²SCAN residual resistivity in our DFT code, 15 runs (90 to 181 atoms): 96 to 861 s each on 16 vCPUs (AMD EPYC, AMD EPYC 9R45, Intel Xeon, Intel Xeon 6975P-C, Intel Xeon Platinum 8259CL).", "PBEsol residual resistivity in our DFT code, 6 runs (180 to 181 atoms): 188 to 429 s each on 16 vCPUs (AMD EPYC, Intel Xeon, Intel Xeon 6975P-C).", "RPBE residual resistivity in our DFT code, 6 runs (180 to 181 atoms): 186 to 421 s each on 16 vCPUs (AMD EPYC, Intel Xeon, Intel Xeon 6975P-C).", "LAK stresses of the perfect crystal, for its volume, in our DFT code (5 atoms): 19 s on 8 vCPUs (AMD EPYC).", "LAK residual resistivity in our DFT code, 6 runs (180 to 181 atoms): 237 to 548 s each on 16 vCPUs (AMD EPYC, Intel Xeon 6975P-C, Intel Xeon Platinum 8488C).", "r²SCAN single point on the perfect supercell in our DFT code, 2 runs (90 to 180 atoms): 17 to 19 s each on 16 vCPUs (AMD EPYC).", "PBEsol single point on the perfect supercell in our DFT code (180 atoms): 18 s on 16 vCPUs (AMD EPYC).", "RPBE single point on the perfect supercell in our DFT code (180 atoms): 15 s on 16 vCPUs (AMD EPYC).", "r²SCAN stresses of the perfect crystal, for its volume, in our DFT code (5 atoms): 42 s on 8 vCPUs (Intel Xeon)."]}